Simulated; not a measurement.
{"material": "amorphous SiO₂/largely crystalline HfO₂ with an oxide layer of 75% V and 25% W", "family": "dipole layers between amorphous silica and largely crystalline hafnia", "design": {"dopant": "W", "codopant": "V", "share": 75}, "added_cations_1e14_per_cm2": {"V": 5.44, "W": 1.81}, "method": "Learned potentials made this structure. NEP89 quenched the two films, and PET-MAD relaxed them, and then, with every mass set to 25 u, melted the middle of the stack at 5000 K, held it at 3200 K for 4.5 ps, cooled it to 1400 K in 9 ps and then to 100 K, and relaxed it. r²SCAN at 500 eV (PAW, Γ point, dipole correction) then relaxed it for up to 12 steps, towards 0.12 eV/Å. Atoms tagged 0 stayed where the potentials put them, and those tagged 2 moved as one body. The undoped stacks' and crystalline oxides' values were calculated beforehand in the DFT code, with the same PAW files. A threshold shift is the vacuum step of a blank, which is the same stack with a layer of HfO₂, less this stack's.", "check_against_measurements": "This method missed its check: for six elements, differences between mean shifts were 0.32 V off, where 0.25 was allowed and predicting no change gives 0.44. That supports a large change's direction, and not its size. The other quantities are unchecked. No measured shift was compared for V. No measured shift was compared for W.", "limits": "There is no silicon channel, gate metal or fixed charge, and the layer was put at the interface by hand. The potentials have no explicit long-range electrostatics. PET-MAD's energies favour large dipoles more than r²SCAN's do, so it probably exaggerates differences between layers. The slab's free faces can set its gap. The melt's height is fixed by an assumed volume for each oxide, which the added thickness mostly repeats.", "note": "This is one small glass. Its step scatters from glass to glass by 0.6 to 1.2 V, depending on the layer, so only the mean of many is a prediction. A state's shares are as the DFT code divides it among the atoms, and another division would give other shares.", "zero_of_the_shifts": "The blank only adds HfO₂ to HfO₂, which should shift nothing, yet its vacuum step lies 0.26 ± 0.05 V from that of the stack with no layer, for an unknown cause. So the zero of these shifts is unsure by about that much, and those from the blank were mostly more negative than the measured ones. This layer's mean shift is negative from the blank and positive from the stack with no layer, so the calculation doesn't show which way it moves a threshold.", "threshold_shift_of_all_cells_V": {"mean": -0.19, "standard_error": 0.072, "cells": 119, "mean_from_the_stack_with_no_layer": 0.081}, "left_out_of_the_mean_because": "the gap was under 0.2 eV", "r2SCAN": {"vacuum_step_hafnia_less_silica_eV": -3.277, "slab_gap_eV": 0.054, "highest_filled_state_shares": {"O": 0.95, "Si": 0.05, "Hf": 0.0, "W": 0.0, "V": 0.0}, "lowest_empty_state_shares": {"O": 0.26, "Si": 0.0, "Hf": 0.03, "W": 0.0, "V": 0.71}, "threshold_shift_V": 1.982, "largest_force_left_eV_per_angstrom": 0.112, "dopants": {"V": {"effective_coordination_number": 4.4, "oxygen_bond_angstrom": 1.756, "share_of_its_oxygens_on_Si": 0.35, "share_of_its_oxygens_on_Hf": 0.42}, "W": {"effective_coordination_number": 4.21, "oxygen_bond_angstrom": 1.822, "share_of_its_oxygens_on_Si": 0.2, "share_of_its_oxygens_on_Hf": 0.3}}, "Si_O_Si_bridges": 42, "oxygens_on_one_Si": 13, "O_O_bonds": 0}, "structure_from_the_learned_potentials": {"cell_angstrom": [10.5, 10.5, 30.0], "elements": "O O Si O O O O Si O O O Si O O O Si O Si Si O O O O O O O Si O Si Si O O O Si O O Si O Si O Si O O O O Si O O Si O Si O O O O Si O O Si O O Si Si O O Si Si O Si Si O O O O Hf O O O O O O O O O Hf Hf O Hf Hf O O Hf O Hf O O O Hf O Hf Hf O O O O O O Hf Hf O O O Hf Hf O O Hf O Hf O O Hf O O O Hf O O O O Hf Hf O Hf O O O Hf O O O O Hf Hf O O O W O O O O O O O V O O O O O V V O W O O O O O V V V", "tags": "10001001100001100100101100100110101011111001100111110011100001001111001122121112221222121112211211212121222122111212121122221221111222112111212111111111111111111111111111111", "positions_angstrom": [[6.403, 9.149, 9.802], [10.329, 9.98, 5.363], [3.38, 1.358, 6.066], [6.757, 5.049, 8.26], [0.622, 9.122, 9.876], [6.169, 8.656, 5.563], [4.841, 9.188, 7.745], [4.042, 6.912, 10.56], [0.199, 8.366, 12.91], [3.032, 5.545, 5.138], [8.821, 7.913, 5.439], [7.364, 7.682, 6.106], [7.902, 3.769, 6.291], [8.586, 7.864, 10.299], [2.793, 2.212, 10.1], [0.332, 0.782, 6.181], [10.494, 8.426, 7.471], [4.063, 2.091, 9.1], [10.331, 9.633, 8.56], [9.469, 2.91, 8.287], [7.368, 3.582, 10.028], [4.723, 3.605, 8.887], [0.248, 6.838, 11.002], [4.777, 0.66, 9.632], [10.488, 4.592, 6.583], [1.016, 7.548, 5.172], [8.942, 3.316, 9.842], [3.54, 8.05, 5.8], [9.413, 3.357, 6.726], [4.287, 8.042, 13.452], [9.46, 1.323, 13.405], [0.295, 0.471, 7.785], [9.392, 2.045, 10.782], [10.304, 8.426, 5.841], [4.44, 7.262, 12.094], [1.853, 0.997, 5.746], [9.452, 1.898, 14.884], [5.12, 7.199, 14.544], [2.305, 2.402, 11.612], [5.928, 2.784, 13.835], [10.035, 1.093, 11.904], [9.912, 2.078, 5.859], [6.963, 6.157, 5.803], [5.218, 6.016, 9.921], [1.172, 4.622, 9.091], [3.625, 4.202, 5.904], [1.872, 6.428, 7.303], [2.602, 6.115, 10.605], [7.732, 8.633, 9.089], [3.894, 8.45, 9.954], [5.927, 4.467, 9.689], [1.654, 6.684, 15.952], [3.558, 1.579, 7.673], [3.666, 2.724, 5.214], [5.38, 3.959, 11.357], [4.911, 9.557, 9.309], [3.566, 2.474, 12.628], [4.324, 0.111, 5.599], [2.386, 6.914, 5.82], [5.187, 4.408, 6.272], [7.48, 7.823, 7.706], [5.084, 5.613, 14.862], [4.714, 9.126, 6.144], [2.556, 3.998, 7.128], [6.603, 5.044, 14.946], [6.79, 3.434, 15.082], [4.843, 3.521, 12.786], [1.165, 1.293, 11.976], [6.7, 4.818, 6.649], [1.29, 4.928, 7.539], [8.36, 3.062, 14.979], [8.74, 9.87, 8.786], [6.308, 5.731, 24.798], [1.058, 8.485, 23.037], [2.865, 3.255, 19.315], [1.049, 5.757, 22.846], [0.455, 2.441, 15.272], [10.1, 7.028, 20.712], [1.82, 6.408, 18.788], [4.561, 8.486, 23.026], [4.56, 0.511, 22.84], [6.308, 0.48, 24.793], [9.907, 7.187, 15.086], [2.805, 5.732, 24.792], [9.81, 9.604, 23.335], [8.056, 1.768, 24.43], [7.993, 2.44, 19.229], [8.056, 7.016, 24.427], [0.946, 0.481, 20.789], [2.782, 9.814, 21.268], [2.911, 4.464, 21.082], [4.558, 1.769, 24.424], [4.556, 3.235, 23.035], [4.6, 0.572, 20.727], [6.05, 1.945, 20.541], [9.807, 8.169, 24.862], [2.761, 7.003, 21.111], [7.922, 0.852, 20.657], [6.305, 8.172, 24.849], [4.493, 5.743, 20.631], [4.557, 7.021, 24.419], [6.237, 0.662, 17.817], [6.305, 2.922, 24.859], [4.176, 1.774, 18.603], [1.053, 3.232, 23.034], [9.804, 5.727, 24.798], [8.063, 8.481, 23.037], [9.423, 8.553, 19.54], [9.803, 4.351, 23.328], [9.804, 2.92, 24.855], [7.734, 7.584, 19.906], [4.284, 9.769, 19.26], [8.188, 5.892, 20.734], [2.804, 4.353, 23.328], [8.705, 4.751, 19.088], [2.811, 8.171, 24.849], [3.218, 6.7, 17.347], [9.811, 0.479, 24.806], [3.834, 0.017, 17.393], [2.548, 1.717, 20.535], [2.805, 2.921, 24.854], [2.81, 9.604, 23.324], [8.063, 0.506, 22.849], [4.558, 5.756, 22.842], [9.601, 9.887, 21.203], [1.056, 1.768, 24.426], [2.812, 0.48, 24.791], [5.002, 9.33, 16.136], [2.714, 8.096, 13.952], [6.348, 10.033, 21.19], [6.033, 2.732, 18.516], [6.307, 4.353, 23.329], [8.054, 3.228, 23.035], [1.054, 7.018, 24.426], [2.889, 8.666, 17.528], [4.162, 1.072, 15.564], [8.055, 5.756, 22.846], [1.119, 5.739, 20.675], [10.02, 5.04, 16.815], [4.658, 4.231, 19.166], [1.053, 0.509, 22.846], [9.883, 1.878, 20.684], [6.314, 9.604, 23.324], [2.77, 8.432, 19.687], [9.77, 4.501, 21.235], [9.215, 0.758, 16.089], [9.924, 7.645, 17.848], [7.76, 10.491, 17.008], [1.533, 3.854, 11.674], [8.512, 10.36, 18.831], [1.118, 5.806, 13.247], [7.673, 8.824, 16.781], [10.334, 2.407, 18.035], [6.327, 3.085, 16.611], [4.363, 7.004, 19.074], [5.249, 10.459, 14.931], [0.965, 9.436, 19.485], [4.304, 4.786, 13.701], [6.884, 0.431, 15.266], [9.772, 4.58, 10.524], [6.354, 5.074, 21.116], [1.099, 2.27, 16.898], [10.448, 6.551, 16.641], [4.829, 9.586, 13.436], [1.028, 7.279, 14.069], [1.913, 0.807, 17.229], [4.336, 5.493, 16.295], [0.91, 3.982, 19.541], [2.227, 3.448, 17.334], [9.566, 10.075, 11.575], [1.001, 5.181, 10.702], [10.057, 8.402, 11.094], [9.649, 3.386, 19.518]]}, "structure_after_r2SCAN": {"cell_angstrom": [10.5, 10.5, 30.0], "elements": "O O Si O O O O Si O O O Si O O O Si O Si Si O O O O O O O Si O Si Si O O O Si O O Si O Si O Si O O O O Si O O Si O Si O O O O Si O O Si O O Si Si O O Si Si O Si Si O O O O Hf O O O O O O O O O Hf Hf O Hf Hf O O Hf O Hf O O O Hf O Hf Hf O O O O O O Hf Hf O O O Hf Hf O O Hf O Hf O O Hf O O O Hf O O O O Hf Hf O Hf O O O Hf O O O O Hf Hf O O O W O O O O O O O V O O O O O V V O W O O O O O V V V", "tags": "10001001100001100100101100100110101011111001100111110011100001001111001122121112221222121112211211212121222122111212121122221221111222112111212111111111111111111111111111111", "positions_angstrom": [[6.401, 9.147, 9.804], [10.329, 9.98, 5.363], [3.38, 1.358, 6.066], [6.757, 5.049, 8.26], [0.604, 9.09, 9.88], [6.169, 8.656, 5.563], [4.841, 9.188, 7.745], [3.987, 6.923, 10.526], [0.253, 8.379, 12.96], [3.032, 5.545, 5.138], [8.821, 7.913, 5.439], [7.364, 7.682, 6.106], [7.902, 3.769, 6.291], [8.597, 7.869, 10.282], [2.8, 2.224, 10.124], [0.332, 0.782, 6.181], [10.494, 8.426, 7.471], [4.06, 2.092, 9.101], [10.331, 9.633, 8.56], [9.469, 2.91, 8.287], [7.349, 3.582, 10.025], [4.723, 3.605, 8.887], [0.222, 6.818, 11.105], [4.778, 0.664, 9.634], [10.488, 4.592, 6.583], [1.016, 7.548, 5.172], [8.924, 3.314, 9.83], [3.54, 8.05, 5.8], [9.413, 3.357, 6.726], [4.219, 8.075, 13.459], [9.418, 1.348, 13.422], [0.295, 0.471, 7.785], [9.368, 2.051, 10.793], [10.304, 8.426, 5.841], [4.237, 7.309, 12.092], [1.853, 0.997, 5.746], [9.345, 1.888, 14.907], [5.258, 7.293, 14.419], [2.273, 2.455, 11.615], [5.842, 2.839, 13.891], [10.019, 1.112, 11.916], [9.912, 2.078, 5.859], [6.963, 6.157, 5.803], [5.209, 6.025, 9.965], [1.125, 4.588, 9.077], [3.625, 4.202, 5.904], [1.872, 6.428, 7.303], [2.554, 6.125, 10.514], [7.73, 8.648, 9.078], [3.884, 8.459, 9.93], [5.915, 4.476, 9.681], [1.522, 6.67, 16.098], [3.558, 1.579, 7.673], [3.666, 2.724, 5.214], [5.371, 3.977, 11.39], [4.909, 9.563, 9.301], [3.504, 2.561, 12.672], [4.324, 0.111, 5.599], [2.386, 6.914, 5.82], [5.187, 4.408, 6.272], [7.48, 7.823, 7.706], [5.111, 5.741, 14.853], [4.714, 9.126, 6.144], [2.556, 3.998, 7.128], [6.59, 5.096, 15.019], [6.702, 3.48, 15.129], [4.792, 3.59, 12.81], [1.142, 1.339, 12.004], [6.7, 4.818, 6.649], [1.29, 4.928, 7.539], [8.255, 3.043, 15.044], [8.741, 9.884, 8.787], [6.086, 5.839, 24.853], [0.836, 8.593, 23.092], [2.664, 3.329, 19.363], [0.828, 5.865, 22.901], [0.333, 2.43, 15.351], [9.887, 7.091, 20.755], [1.676, 6.458, 18.878], [4.34, 8.594, 23.081], [4.338, 0.619, 22.896], [6.086, 0.588, 24.848], [9.827, 7.144, 15.111], [2.583, 5.84, 24.847], [9.588, 9.712, 23.39], [7.834, 1.876, 24.486], [7.802, 2.464, 19.238], [7.835, 7.124, 24.483], [0.737, 0.537, 20.834], [2.564, 9.901, 21.324], [2.695, 4.539, 21.144], [4.336, 1.877, 24.479], [4.334, 3.343, 23.09], [4.39, 0.671, 20.773], [5.867, 2.013, 20.573], [9.586, 8.277, 24.918], [2.556, 7.089, 21.19], [7.714, 0.904, 20.688], [6.084, 8.28, 24.905], [4.286, 5.811, 20.685], [4.336, 7.129, 24.474], [6.005, 0.705, 17.821], [6.084, 3.03, 24.914], [3.995, 1.84, 18.689], [0.832, 3.34, 23.09], [9.583, 5.835, 24.853], [7.842, 8.589, 23.092], [9.223, 8.602, 19.557], [9.581, 4.459, 23.383], [9.582, 3.028, 24.91], [7.529, 7.639, 19.936], [4.093, 9.842, 19.341], [7.981, 5.958, 20.772], [2.582, 4.461, 23.383], [8.471, 4.782, 19.158], [2.589, 8.279, 24.904], [3.108, 6.774, 17.402], [9.589, 0.587, 24.862], [3.722, 0.066, 17.442], [2.314, 1.796, 20.58], [2.583, 3.029, 24.91], [2.589, 9.712, 23.379], [7.841, 0.614, 22.905], [4.337, 5.864, 22.897], [9.39, 9.962, 21.247], [0.834, 1.876, 24.482], [2.59, 0.588, 24.847], [4.807, 9.366, 16.121], [2.724, 8.05, 14.173], [6.126, 10.115, 21.251], [5.841, 2.79, 18.54], [6.086, 4.461, 23.384], [7.832, 3.336, 23.09], [0.833, 7.126, 24.482], [2.754, 8.726, 17.588], [3.991, 1.132, 15.609], [7.833, 5.864, 22.901], [0.918, 5.816, 20.719], [9.887, 5.055, 16.923], [4.452, 4.309, 19.208], [0.831, 0.618, 22.901], [9.667, 1.956, 20.74], [6.092, 9.712, 23.379], [2.579, 8.501, 19.744], [9.56, 4.572, 21.293], [9.056, 0.739, 16.099], [9.753, 7.687, 17.89], [7.566, 10.537, 17.017], [1.489, 3.898, 11.674], [8.271, 10.387, 18.879], [1.145, 5.814, 13.352], [7.47, 8.87, 16.794], [10.172, 2.414, 18.121], [6.198, 3.141, 16.654], [4.197, 7.092, 19.169], [5.055, 10.518, 14.932], [0.766, 9.491, 19.542], [4.312, 4.882, 13.731], [6.695, 0.478, 15.309], [9.734, 4.593, 10.515], [6.14, 5.143, 21.188], [0.94, 2.286, 16.978], [10.303, 6.568, 16.698], [4.65, 9.667, 13.433], [0.997, 7.288, 14.148], [1.786, 0.849, 17.319], [4.319, 5.746, 16.275], [0.695, 4.05, 19.592], [2.044, 3.498, 17.398], [9.584, 10.075, 11.612], [0.952, 5.2, 10.667], [10.049, 8.399, 11.105], [9.453, 3.427, 19.572]]}, "run_times": ["melt and quench of 2 cells with the learned potential PET-MAD, 64 runs (173 atoms): 3,516 to 6,441 s each on 4 vCPUs (AMD EPYC).", "r²SCAN relaxation, 128 runs (173 atoms): 107 to 1,546 s each on 16 vCPUs (AMD EPYC, Intel Xeon).", "HSE06 single point, 4 runs (173 atoms): 647 to 3,188 s each on 16 vCPUs (AMD EPYC, Intel Xeon)."]}